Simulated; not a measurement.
{"series": "On amorphous AlF₃, one Al atom takes 1 of an anionic ligand in exchange for the surface's halide", "what_changes": "the ligand", "about": "These values are gathered from the members' own records, and the series may have further members that aren't given here. A pair of members is compared in the methods that have both. The methods disagree on it if two put it in opposite orders, each by more than any stated margin, and it's otherwise too close to tell if one is within that margin. Signs are counted likewise. A percentage is null where the mean size is within the margin. Agreement between methods doesn't show that they're right.", "quantities": [{"quantity": "the energy to take up the last ligand from its acid, in eV", "methods_and_checks": ["A model of a step in thermal atomic layer etching. Materials and reagents are varied systematically, so this pair needn't be a known or workable etch. Each value is the energy of its equation's right side less the left, so a large positive one is a very unfavourable step. What isn't in square brackets is a gas. Each gas is the one written molecule, though some would condense or form dimers, as those of Al and Ga do strongly. Plane-wave PAW DFT, with no zero-point terms. Learned potentials proposed the structures, r²SCAN+rVV10 converged them, and any other method is a single point on those. RPBE has no dispersion term, so can put a state that dispersion binds, as it does a large adsorbed molecule, far too high. This sort missed our check against the temperatures at which chlorosilanes and TiCl₄ begin to etch fluoride powders, which tests only an order. Over 17 cases, the energy of an atom's whole removal from one flat face in r²SCAN+rVV10 put 28 of 38 like pairs (74%) in the measured order, where the mark was 75% and chance gives 50%. Those cases rest on seven slabs, and no other ligand or sort of surface was tested. With two or more ligands on the atom, one search alone can miss a far lower form. "], "members": [{"member": "Br", "note": "[surface] + HBr → [Al with 1 Br] + HF. Its own record lists a doubt.", "r²SCAN+rVV10": 0.36, "HSE06-D3(BJ)": 0.24, "rev-vdW-DF2": 0.37, "RPBE": 0.37, "ωB97M-V": 0.32}, {"member": "CH₃", "note": "[surface] + CH₄ → [Al with 1 CH₃] + HF. Its own record lists a doubt.", "r²SCAN+rVV10": 1.95, "HSE06-D3(BJ)": 1.8, "rev-vdW-DF2": 1.81, "RPBE": 1.81, "ωB97M-V": 1.86}, {"member": "Cl", "note": "[surface] + HCl → [Al with 1 Cl] + HF. Its own record lists a doubt.", "r²SCAN+rVV10": 0.33, "HSE06-D3(BJ)": 0.23, "rev-vdW-DF2": 0.32, "RPBE": 0.33, "ωB97M-V": 0.3}, {"member": "C₂H₅", "note": "[surface] + C₂H₆ → [Al with 1 C₂H₅] + HF. Its own record lists a doubt.", "r²SCAN+rVV10": 2.01, "HSE06-D3(BJ)": 1.85, "rev-vdW-DF2": 1.86, "RPBE": 1.96, "ωB97M-V": 1.91}, {"member": "H", "note": "[surface] + H₂ → [Al with 1 H] + HF. Its own record lists a doubt.", "r²SCAN+rVV10": 1.81, "HSE06-D3(BJ)": 1.61, "rev-vdW-DF2": 1.66, "RPBE": 1.54, "ωB97M-V": 1.69}, {"member": "HCOO", "note": "[surface] + HCOOH → [Al with 1 HCOO] + HF. Its own record lists a doubt.", "r²SCAN+rVV10": -0.4, "HSE06-D3(BJ)": -0.47, "rev-vdW-DF2": -0.37, "RPBE": -0.13, "ωB97M-V": -0.43}, {"member": "I", "note": "[surface] + HI → [Al with 1 I] + HF. Its own record lists a doubt.", "r²SCAN+rVV10": 0.51, "HSE06-D3(BJ)": 0.33, "rev-vdW-DF2": 0.5, "RPBE": 0.5, "ωB97M-V": 0.46}, {"member": "Me₂amd", "note": "[surface] + H(Me₂amd) → [Al with 1 Me₂amd] + HF. Me₂amd is N,N'-dimethylacetamidinate. Its own record lists a doubt.", "r²SCAN+rVV10": 0.03, "HSE06-D3(BJ)": -0.06, "rev-vdW-DF2": 0.01, "RPBE": 0.42, "ωB97M-V": -0.03}, {"member": "NMe₂", "note": "[surface] + HNMe₂ → [Al with 1 NMe₂] + HF. NMe₂ is dimethylamide. Its own record lists a doubt.", "r²SCAN+rVV10": 0.96, "HSE06-D3(BJ)": 0.88, "rev-vdW-DF2": 0.92, "RPBE": 1.56, "ωB97M-V": 0.87}, {"member": "acac", "note": "[surface] + Hacac → [Al with 1 acac] + HF. acac is acetylacetonate. Its own record lists a doubt.", "r²SCAN+rVV10": -0.47, "HSE06-D3(BJ)": -0.45, "rev-vdW-DF2": -0.38, "RPBE": 0.07, "ωB97M-V": -0.57}, {"member": "hfac", "note": "[surface] + Hhfac → [Al with 1 hfac] + HF. hfac is hexafluoroacetylacetonate. Its own record lists a doubt.", "r²SCAN+rVV10": -0.4, "HSE06-D3(BJ)": -0.31, "rev-vdW-DF2": -0.27, "RPBE": 0.28, "ωB97M-V": -0.45}], "agreement": {"margin": 0.03, "all methods but RPBE": {"on_each_member's_sign": {"agree": 10, "disagree": 0, "too_close_to_tell": 1}, "on_each_pair's_order": {"agree": 52, "disagree": 0, "too_close_to_tell": 3}}, "all methods": {"on_each_member's_sign": {"agree": 8, "disagree": 3}, "on_each_pair's_order": {"agree": 49, "disagree": 3, "too_close_to_tell": 3}}, "HSE06-D3(BJ) against r²SCAN+rVV10": {"on_each_member's_sign": {"agree": 10, "disagree": 0, "too_close_to_tell": 1}, "on_each_pair's_order": {"agree": 52, "disagree": 0, "too_close_to_tell": 3}, "mean_difference": -0.0945, "mean_absolute_difference_as_percent_of_the_mean_size": 13.7, "mean_absolute_difference_in_changes_between_members_as_percent_of_their_mean_size": 8.8}, "rev-vdW-DF2 against r²SCAN+rVV10": {"on_each_member's_sign": {"agree": 10, "disagree": 0, "too_close_to_tell": 1}, "on_each_pair's_order": {"agree": 52, "disagree": 0, "too_close_to_tell": 3}, "mean_difference": -0.0236, "mean_absolute_difference_as_percent_of_the_mean_size": 8.5, "mean_absolute_difference_in_changes_between_members_as_percent_of_their_mean_size": 9.8}, "ωB97M-V against r²SCAN+rVV10": {"on_each_member's_sign": {"agree": 10, "disagree": 0, "too_close_to_tell": 1}, "on_each_pair's_order": {"agree": 53, "disagree": 0, "too_close_to_tell": 2}, "mean_difference": -0.0691, "mean_absolute_difference_as_percent_of_the_mean_size": 8.2, "mean_absolute_difference_in_changes_between_members_as_percent_of_their_mean_size": 3.4}, "RPBE against r²SCAN+rVV10": {"on_each_member's_sign": {"agree": 8, "disagree": 2, "too_close_to_tell": 1}, "on_each_pair's_order": {"agree": 49, "disagree": 3, "too_close_to_tell": 3}, "mean_difference": 0.184, "mean_absolute_difference_as_percent_of_the_mean_size": 32.1, "mean_absolute_difference_in_changes_between_members_as_percent_of_their_mean_size": 34.6}}}, {"quantity": "the energy for the atom to leave with its ligands, in eV", "methods_and_checks": ["A model of a step in thermal atomic layer etching. Materials and reagents are varied systematically, so this pair needn't be a known or workable etch. Each value is the energy of its equation's right side less the left, so a large positive one is a very unfavourable step. What isn't in square brackets is a gas. Each gas is the one written molecule, though some would condense or form dimers, as those of Al and Ga do strongly. Plane-wave PAW DFT, with no zero-point terms. Learned potentials proposed the structures, r²SCAN+rVV10 converged them, and any other method is a single point on those. RPBE has no dispersion term, so can put a state that dispersion binds, as it does a large adsorbed molecule, far too high. This sort missed our check against the temperatures at which chlorosilanes and TiCl₄ begin to etch fluoride powders, which tests only an order. Over 17 cases, the energy of an atom's whole removal from one flat face in r²SCAN+rVV10 put 28 of 38 like pairs (74%) in the measured order, where the mark was 75% and chance gives 50%. Those cases rest on seven slabs, and no other ligand or sort of surface was tested. With two or more ligands on the atom, one search alone can miss a far lower form. "], "members": [{"member": "Br", "note": "[Al with 1 Br] → [vacancy] + AlF₂Br. Its own record lists a doubt.", "r²SCAN+rVV10": 4.24, "HSE06-D3(BJ)": 3.83, "rev-vdW-DF2": 3.57, "RPBE": 2.25, "ωB97M-V": 4.09}, {"member": "CH₃", "note": "[Al with 1 CH₃] → [vacancy] + AlF₂(CH₃). Its own record lists a doubt.", "r²SCAN+rVV10": 4.2, "HSE06-D3(BJ)": 3.76, "rev-vdW-DF2": 3.54, "RPBE": 2.25, "ωB97M-V": 4.03}, {"member": "Cl", "note": "[Al with 1 Cl] → [vacancy] + AlF₂Cl. Its own record lists a doubt.", "r²SCAN+rVV10": 4.28, "HSE06-D3(BJ)": 3.85, "rev-vdW-DF2": 3.6, "RPBE": 2.3, "ωB97M-V": 4.11}, {"member": "C₂H₅", "note": "[Al with 1 C₂H₅] → [vacancy] + AlF₂(C₂H₅). Its own record lists a doubt.", "r²SCAN+rVV10": 4.25, "HSE06-D3(BJ)": 3.82, "rev-vdW-DF2": 3.58, "RPBE": 2.22, "ωB97M-V": 4.08}, {"member": "H", "note": "[Al with 1 H] → [vacancy] + AlHF₂. Its own record lists a doubt.", "r²SCAN+rVV10": 4.2, "HSE06-D3(BJ)": 3.76, "rev-vdW-DF2": 3.54, "RPBE": 2.32, "ωB97M-V": 4.02}, {"member": "HCOO", "note": "[Al with 1 HCOO] → [vacancy] + AlF₂(HCOO). Its own record lists a doubt.", "r²SCAN+rVV10": 4.43, "HSE06-D3(BJ)": 4.05, "rev-vdW-DF2": 3.8, "RPBE": 2.39, "ωB97M-V": 4.29}, {"member": "I", "note": "[Al with 1 I] → [vacancy] + AlF₂I. Its own record lists a doubt.", "r²SCAN+rVV10": 4.2, "HSE06-D3(BJ)": 3.82, "rev-vdW-DF2": 3.53, "RPBE": 2.2, "ωB97M-V": 4.06}, {"member": "Me₂amd", "note": "[Al with 1 Me₂amd] → [vacancy] + AlF₂(Me₂amd). Its own record lists a doubt.", "r²SCAN+rVV10": 3.94, "HSE06-D3(BJ)": 3.51, "rev-vdW-DF2": 3.32, "RPBE": 1.75, "ωB97M-V": 3.84}, {"member": "NMe₂", "note": "[Al with 1 NMe₂] → [vacancy] + AlF₂(NMe₂). Its own record lists a doubt.", "r²SCAN+rVV10": 4.32, "HSE06-D3(BJ)": 3.88, "rev-vdW-DF2": 3.61, "RPBE": 1.79, "ωB97M-V": 4.2}, {"member": "acac", "note": "[Al with 1 acac] → [vacancy] + AlF₂(acac). Its own record lists a doubt.", "r²SCAN+rVV10": 3.66, "HSE06-D3(BJ)": 3.19, "rev-vdW-DF2": 3.03, "RPBE": 1.47, "ωB97M-V": 3.56}, {"member": "hfac", "note": "[Al with 1 hfac] → [vacancy] + AlF₂(hfac). Its own record lists a doubt.", "r²SCAN+rVV10": 3.84, "HSE06-D3(BJ)": 3.31, "rev-vdW-DF2": 3.15, "RPBE": 1.5, "ωB97M-V": 3.72}], "agreement": {"margin": 0.03, "all methods but RPBE": {"on_each_member's_sign": {"agree": 11, "disagree": 0}, "on_each_pair's_order": {"agree": 42, "disagree": 0, "too_close_to_tell": 13}}, "all methods": {"on_each_member's_sign": {"agree": 11, "disagree": 0}, "on_each_pair's_order": {"agree": 34, "disagree": 10, "too_close_to_tell": 11}}, "HSE06-D3(BJ) against r²SCAN+rVV10": {"on_each_member's_sign": {"agree": 11, "disagree": 0}, "on_each_pair's_order": {"agree": 45, "disagree": 0, "too_close_to_tell": 10}, "mean_difference": -0.435, "mean_absolute_difference_as_percent_of_the_mean_size": 10.5, "mean_absolute_difference_in_changes_between_members_as_percent_of_their_mean_size": 17.7}, "rev-vdW-DF2 against r²SCAN+rVV10": {"on_each_member's_sign": {"agree": 11, "disagree": 0}, "on_each_pair's_order": {"agree": 45, "disagree": 0, "too_close_to_tell": 10}, "mean_difference": -0.663, "mean_absolute_difference_as_percent_of_the_mean_size": 16.0, "mean_absolute_difference_in_changes_between_members_as_percent_of_their_mean_size": 12.6}, "ωB97M-V against r²SCAN+rVV10": {"on_each_member's_sign": {"agree": 11, "disagree": 0}, "on_each_pair's_order": {"agree": 47, "disagree": 0, "too_close_to_tell": 8}, "mean_difference": -0.142, "mean_absolute_difference_as_percent_of_the_mean_size": 3.4, "mean_absolute_difference_in_changes_between_members_as_percent_of_their_mean_size": 13.6}, "RPBE against r²SCAN+rVV10": {"on_each_member's_sign": {"agree": 11, "disagree": 0}, "on_each_pair's_order": {"agree": 37, "disagree": 8, "too_close_to_tell": 10}, "mean_difference": -2.1, "mean_absolute_difference_as_percent_of_the_mean_size": 50.7, "mean_absolute_difference_in_changes_between_members_as_percent_of_their_mean_size": 84.8}}}, {"quantity": "the energy of the whole removal from this site, in eV", "methods_and_checks": ["A model of a step in thermal atomic layer etching. Materials and reagents are varied systematically, so this pair needn't be a known or workable etch. Each value is the energy of its equation's right side less the left, so a large positive one is a very unfavourable step. What isn't in square brackets is a gas. Each gas is the one written molecule, though some would condense or form dimers, as those of Al and Ga do strongly. Plane-wave PAW DFT, with no zero-point terms. Learned potentials proposed the structures, r²SCAN+rVV10 converged them, and any other method is a single point on those. RPBE has no dispersion term, so can put a state that dispersion binds, as it does a large adsorbed molecule, far too high. This sort missed our check against the temperatures at which chlorosilanes and TiCl₄ begin to etch fluoride powders, which tests only an order. Over 17 cases, the energy of an atom's whole removal from one flat face in r²SCAN+rVV10 put 28 of 38 like pairs (74%) in the measured order, where the mark was 75% and chance gives 50%. Those cases rest on seven slabs, and no other ligand or sort of surface was tested. With two or more ligands on the atom, one search alone can miss a far lower form. "], "members": [{"member": "Br", "note": "[surface] + HBr → [vacancy] + AlF₂Br + HF. Its own record lists a doubt.", "r²SCAN+rVV10": 4.61, "HSE06-D3(BJ)": 4.07, "rev-vdW-DF2": 3.93, "RPBE": 2.62, "ωB97M-V": 4.41}, {"member": "CH₃", "note": "[surface] + CH₄ → [vacancy] + AlF₂(CH₃) + HF. Its own record lists a doubt.", "r²SCAN+rVV10": 6.16, "HSE06-D3(BJ)": 5.56, "rev-vdW-DF2": 5.36, "RPBE": 4.06, "ωB97M-V": 5.89}, {"member": "Cl", "note": "[surface] + HCl → [vacancy] + AlF₂Cl + HF. Its own record lists a doubt.", "r²SCAN+rVV10": 4.6, "HSE06-D3(BJ)": 4.08, "rev-vdW-DF2": 3.92, "RPBE": 2.62, "ωB97M-V": 4.41}, {"member": "C₂H₅", "note": "[surface] + C₂H₆ → [vacancy] + AlF₂(C₂H₅) + HF. Its own record lists a doubt.", "r²SCAN+rVV10": 6.26, "HSE06-D3(BJ)": 5.66, "rev-vdW-DF2": 5.44, "RPBE": 4.17, "ωB97M-V": 5.99}, {"member": "H", "note": "[surface] + H₂ → [vacancy] + AlHF₂ + HF. Its own record lists a doubt.", "r²SCAN+rVV10": 6.01, "HSE06-D3(BJ)": 5.37, "rev-vdW-DF2": 5.2, "RPBE": 3.86, "ωB97M-V": 5.71}, {"member": "HCOO", "note": "[surface] + HCOOH → [vacancy] + AlF₂(HCOO) + HF. Its own record lists a doubt.", "r²SCAN+rVV10": 4.04, "HSE06-D3(BJ)": 3.59, "rev-vdW-DF2": 3.43, "RPBE": 2.26, "ωB97M-V": 3.86}, {"member": "I", "note": "[surface] + HI → [vacancy] + AlF₂I + HF. Its own record lists a doubt.", "r²SCAN+rVV10": 4.71, "HSE06-D3(BJ)": 4.15, "rev-vdW-DF2": 4.03, "RPBE": 2.7, "ωB97M-V": 4.52}, {"member": "Me₂amd", "note": "[surface] + H(Me₂amd) → [vacancy] + AlF₂(Me₂amd) + HF. Its own record lists a doubt.", "r²SCAN+rVV10": 3.98, "HSE06-D3(BJ)": 3.45, "rev-vdW-DF2": 3.33, "RPBE": 2.18, "ωB97M-V": 3.8}, {"member": "NMe₂", "note": "[surface] + HNMe₂ → [vacancy] + AlF₂(NMe₂) + HF. Its own record lists a doubt.", "r²SCAN+rVV10": 5.28, "HSE06-D3(BJ)": 4.76, "rev-vdW-DF2": 4.53, "RPBE": 3.35, "ωB97M-V": 5.06}, {"member": "acac", "note": "[surface] + Hacac → [vacancy] + AlF₂(acac) + HF. Its own record lists a doubt.", "r²SCAN+rVV10": 3.2, "HSE06-D3(BJ)": 2.74, "rev-vdW-DF2": 2.65, "RPBE": 1.54, "ωB97M-V": 2.99}, {"member": "hfac", "note": "[surface] + Hhfac → [vacancy] + AlF₂(hfac) + HF. Its own record lists a doubt.", "r²SCAN+rVV10": 3.44, "HSE06-D3(BJ)": 3.0, "rev-vdW-DF2": 2.88, "RPBE": 1.78, "ωB97M-V": 3.27}], "agreement": {"margin": 0.03, "all methods but RPBE": {"on_each_member's_sign": {"agree": 11, "disagree": 0}, "on_each_pair's_order": {"agree": 54, "disagree": 0, "too_close_to_tell": 1}}, "all methods": {"on_each_member's_sign": {"agree": 11, "disagree": 0}, "on_each_pair's_order": {"agree": 54, "disagree": 0, "too_close_to_tell": 1}}, "HSE06-D3(BJ) against r²SCAN+rVV10": {"on_each_member's_sign": {"agree": 11, "disagree": 0}, "on_each_pair's_order": {"agree": 54, "disagree": 0, "too_close_to_tell": 1}, "mean_difference": -0.533, "mean_absolute_difference_as_percent_of_the_mean_size": 11.2, "mean_absolute_difference_in_changes_between_members_as_percent_of_their_mean_size": 6.1}, "rev-vdW-DF2 against r²SCAN+rVV10": {"on_each_member's_sign": {"agree": 11, "disagree": 0}, "on_each_pair's_order": {"agree": 54, "disagree": 0, "too_close_to_tell": 1}, "mean_difference": -0.69, "mean_absolute_difference_as_percent_of_the_mean_size": 14.5, "mean_absolute_difference_in_changes_between_members_as_percent_of_their_mean_size": 9.0}, "ωB97M-V against r²SCAN+rVV10": {"on_each_member's_sign": {"agree": 11, "disagree": 0}, "on_each_pair's_order": {"agree": 54, "disagree": 0, "too_close_to_tell": 1}, "mean_difference": -0.216, "mean_absolute_difference_as_percent_of_the_mean_size": 4.6, "mean_absolute_difference_in_changes_between_members_as_percent_of_their_mean_size": 3.9}, "RPBE against r²SCAN+rVV10": {"on_each_member's_sign": {"agree": 11, "disagree": 0}, "on_each_pair's_order": {"agree": 54, "disagree": 0, "too_close_to_tell": 1}, "mean_difference": -1.92, "mean_absolute_difference_as_percent_of_the_mean_size": 40.4, "mean_absolute_difference_in_changes_between_members_as_percent_of_their_mean_size": 16.1}}}]}